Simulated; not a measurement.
{"formula": "Ba2YFeO6", "space_group": "Fm-3m", "property": "band gap and magnetic moments under pressure", "method": {"name": "r²SCAN+U (U = 2.5 eV on Fe), from cells of slightly less and more volume with the shape and atoms relaxed, at 0 K", "program": "dft", "known_error": "In our tests of r²SCAN on nine mostly stiff crystals without moments, the gap's dE/d ln V was on average 1.0 eV from the measured one and its dE/dP 7 meV per GPa, though a soft crystal's error per GPa can be many times that, and those tests say nothing of a magnet's slopes."}, "notes": ["The remaining notes are on the crystal's structure and ground state.", "In our tests on oxides, the gap in r²SCAN with a U missed measured ones by 0.5 eV on average, and was about as often too wide as too narrow.", "r²SCAN+U can choose the wrong magnetic order, or give one to a crystal that really has none."], "caution": "The crystal's structure or ground state is in some doubt; see the notes after the results.", "structure": {"cell": {"a": 8.201}, "sites": [["Ba", "8c", 0.25, 0.25, 0.25], ["Y", "4a", 0, 0, 0], ["Fe", "4b", 0.5, 0.5, 0.5], ["O", "24e", 0.2708, 0, 0]], "relaxed_in": "r²SCAN+U (U = 2.5 eV on Fe)", "starting_structure": "a calculated one from the Alexandria database"}, "values": {"gap_slope_with_pressure_meV_per_GPa": 38.9, "gap_slope_with_log_volume_eV": -5.52, "least_direct_gap_slope_with_log_volume_eV": -5.51, "log_moment_slope_with_log_volume": 0.82, "hydrostatic_bulk_modulus_GPa": 142}, "ground_state": {"method": "r²SCAN+U", "program": "dft", "energy_above_hull_meV_per_atom": 13, "band_gap_eV": 0.94, "magnetic_order": "antiferromagnetic"}, "notes_on_the_results": {"notes": ["With 2% less and more volume (steps of 0.02 in ln V), and the shape and atoms relaxed, in the same magnetic order, the pressure changes by +2.97 and −2.70 GPa, which is a bulk modulus of 142 GPa.", "The r²SCAN+U gap changes by +112 meV when squeezed and by −109 meV when stretched, so dE/d ln V is −5.52 eV and dE/dP is 38.9 meV per GPa.", "The gap stays direct, so the least direct gap has nearly the same slope.", "The integral of the spin density's size, which is 0.37 μB per atom, changes by −1.59% when squeezed and by +1.70% when stretched, so d ln m/d ln V is 0.82.", "The remaining notes are on the crystal's structure and ground state.", "In rougher runs, whose k-points may differ, another magnetic order has nearly the lowest one's energy, and a gap in r²SCAN+U that is about 0.5 eV wider."]}, "run_times": {"this_property": ["r²SCAN+U relaxation in a fixed cell, 5 runs (20 atoms, 150 k-points, spin-polarised): from 11 s (1 step) to 33 s (3 steps) on 16 vCPUs (AMD EPYC), summing to 2.0 min.", "r²SCAN+U single point with band energies, 3 runs (20 atoms, 150 k-points, bands at 15 k-points, spin-polarised): 13 to 16 s each on 16 vCPUs (AMD EPYC), summing to 43 s.", "Together these used 44 vCPU-minutes."]}}